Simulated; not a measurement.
{"series": "CH3C(CH2)O* → CH2C(CH2)O* + H*, on the clean faces of conductors", "what_changes": "the face", "about": "These values are gathered from the members' own records, and the series may have further members that aren't given here. A pair of members is compared in the methods that have both. The methods disagree on it if two put it in opposite orders, each by more than any stated margin, and it's otherwise too close to tell if one is within that margin. Signs are counted likewise. A percentage is null where the mean size is within the margin. Agreement between methods doesn't show that they're right.", "quantities": [{"quantity": "the reaction's energy, in eV", "methods_and_checks": ["Plane-wave PAW DFT. rev-vdW-DF2 made the structures and vibrations, from starts that learned potentials proposed, and r²SCAN+rVV10, optB88-vdW and RPBE are single points on those structures. optB88-vdW is close kin to rev-vdW-DF2, so their agreement shows little, and RPBE has no dispersion, so it binds large fragments too weakly. A star marks what is adsorbed. Each fragment is alone in its cell on a clean face, where a film that grows is crowded and rough. Energies are electronic, with no zero-point energy unless they say so. Against 9 binding energies of H, O and small molecules on Ru, Rh and Ir, derived from measurements, the mean absolute error was 0.33 eV (29% of the mean size) in rev-vdW-DF2, 0.49 (43%) in r²SCAN+rVV10, 0.33 (29%) in optB88-vdW and 0.29 (25%) in RPBE. In rev-vdW-DF2, all of them were too strong. RPBE's error is mostly that of NH₃ and two alkanes, which it binds too weakly or not at all. In rev-vdW-DF2, 7 differences between them of over 0.2 eV (0.61 on average) were 25% off, and 100% had the right sign. So rev-vdW-DF2 missed our pass mark (0.2 eV and 25%, with differences under 50% off and 85% right in sign). Trends between faces are barely tested. No measured case had a halogen, a precursor or a large ligand, or was on Mo or a compound."], "members": [{"member": "Pt(111)", "rev-vdW-DF2": -0.22, "r²SCAN+rVV10": -0.44, "optB88-vdW": -0.11, "RPBE": 0.18}, {"member": "Ru(10-15)", "rev-vdW-DF2": -0.34, "r²SCAN+rVV10": -0.44, "optB88-vdW": -0.26, "RPBE": -0.08}], "agreement": {"margin": 0.05, "all methods but RPBE": {"on_each_member's_sign": {"agree": 2, "disagree": 0}, "on_each_pair's_order": {"agree": 0, "disagree": 0, "too_close_to_tell": 1}}, "all methods": {"on_each_member's_sign": {"agree": 1, "disagree": 1}, "on_each_pair's_order": {"agree": 0, "disagree": 0, "too_close_to_tell": 1}}, "r²SCAN+rVV10 against rev-vdW-DF2": {"on_each_member's_sign": {"agree": 2, "disagree": 0}, "on_each_pair's_order": {"agree": 0, "disagree": 0, "too_close_to_tell": 1}, "mean_difference": -0.16, "mean_absolute_difference_as_percent_of_the_mean_size": 57.1, "mean_absolute_difference_in_changes_between_members_as_percent_of_their_mean_size": 100.0}, "optB88-vdW against rev-vdW-DF2": {"on_each_member's_sign": {"agree": 2, "disagree": 0}, "on_each_pair's_order": {"agree": 1, "disagree": 0}, "mean_difference": 0.095, "mean_absolute_difference_as_percent_of_the_mean_size": 33.9, "mean_absolute_difference_in_changes_between_members_as_percent_of_their_mean_size": 25.0}, "RPBE against rev-vdW-DF2": {"on_each_member's_sign": {"agree": 1, "disagree": 1}, "on_each_pair's_order": {"agree": 1, "disagree": 0}, "mean_difference": 0.33, "mean_absolute_difference_as_percent_of_the_mean_size": 117.9, "mean_absolute_difference_in_changes_between_members_as_percent_of_their_mean_size": 116.7}}}, {"quantity": "the barrier, as the rise from the reactants to the highest of them, the top and the products, in eV", "methods_and_checks": ["Plane-wave PAW DFT. rev-vdW-DF2 made the structures and vibrations, from starts that learned potentials proposed, and r²SCAN+rVV10, optB88-vdW and RPBE are single points on those structures. optB88-vdW is close kin to rev-vdW-DF2, so their agreement shows little, and RPBE has no dispersion, so it binds large fragments too weakly. A star marks what is adsorbed. Each fragment is alone in its cell on a clean face, where a film that grows is crowded and rough. Energies are electronic, with no zero-point energy unless they say so. Against 15 barriers of small molecules on Ru, Rh, Ir and NiAl, derived from measurements (three are those of functionals that match molecular beams, one of them RPBE), the mean absolute error was 0.41 eV (46% of the mean size) in rev-vdW-DF2, 0.50 (55%) in r²SCAN+rVV10, 0.35 (39%) in optB88-vdW and 0.16 (18%) in RPBE. On average rev-vdW-DF2 put the 7 from the gas 0.56 eV (77%) too low, the 5 splittings on the surface 0.29 eV (31%) too low and the 3 recombinations 0.28 eV (22%) too high. In rev-vdW-DF2, 29 differences between them of over 0.2 eV (0.87 on average) were 58% off, and 86% had the right sign. So rev-vdW-DF2 missed our pass mark (0.2 eV and 25%, with differences under 50% off and 85% right in sign). RPBE met it. Trends between faces are barely tested. No measured case had a halogen, a precursor or a large ligand, or was on Mo or a silicide."], "members": [{"member": "Pt(111)", "rev-vdW-DF2": 0.73, "r²SCAN+rVV10": 0.61, "optB88-vdW": 0.84, "RPBE": 1.09}, {"member": "Ru(10-15)", "rev-vdW-DF2": 0.43, "r²SCAN+rVV10": 0.39, "optB88-vdW": 0.54, "RPBE": 0.61}], "agreement": {"margin": 0.05, "all methods but RPBE": {"on_each_member's_sign": {"agree": 2, "disagree": 0}, "on_each_pair's_order": {"agree": 1, "disagree": 0}}, "all methods": {"on_each_member's_sign": {"agree": 2, "disagree": 0}, "on_each_pair's_order": {"agree": 1, "disagree": 0}}, "r²SCAN+rVV10 against rev-vdW-DF2": {"on_each_member's_sign": {"agree": 2, "disagree": 0}, "on_each_pair's_order": {"agree": 1, "disagree": 0}, "mean_difference": -0.08, "mean_absolute_difference_as_percent_of_the_mean_size": 13.8, "mean_absolute_difference_in_changes_between_members_as_percent_of_their_mean_size": 26.7}, "optB88-vdW against rev-vdW-DF2": {"on_each_member's_sign": {"agree": 2, "disagree": 0}, "on_each_pair's_order": {"agree": 1, "disagree": 0}, "mean_difference": 0.11, "mean_absolute_difference_as_percent_of_the_mean_size": 19.0, "mean_absolute_difference_in_changes_between_members_as_percent_of_their_mean_size": 0.0}, "RPBE against rev-vdW-DF2": {"on_each_member's_sign": {"agree": 2, "disagree": 0}, "on_each_pair's_order": {"agree": 1, "disagree": 0}, "mean_difference": 0.27, "mean_absolute_difference_as_percent_of_the_mean_size": 46.6, "mean_absolute_difference_in_changes_between_members_as_percent_of_their_mean_size": 60.0}}}]}